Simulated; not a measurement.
{"series": "The Σ11 (77-1)/(-5-57)[1-10] asymmetric tilt boundary in rock salt crystals", "what_changes": "the crystal", "about": "These values are gathered from the members' own records, and the series may have further members that aren't given here. A pair of members is compared in the methods that have both. The methods disagree on it if two put it in opposite orders, each by more than any stated margin, and it's otherwise too close to tell if one is within that margin. Signs are counted likewise. A percentage is null where the mean size is within the margin. Agreement between methods doesn't show that they're right.", "quantities": [{"quantity": "the boundary's energy, in J/m²", "methods_and_checks": [{"for": ["MgO"], "about": "DFT at 0 K in the DFT code, on the lowest form that a search with potentials found, but for any that was set aside. r²SCAN relaxed it, and HSE06 and PBEsol are single points, scaled to their own bulk volumes. The boundary has the crystal's own composition. The parted faces keep the boundary's repeat, or a small multiple of it, with no larger reconstruction, and may keep part of the boundary. A larger repeat or a further search may find a weaker cut. Too few measurements could be compared to pass or fail our energies of oxides' boundaries. The mean error of r²SCAN was 0.83 J/m² for 2 loosely measured polycrystals, MgO and Al₂O₃ (45% of their size). Two or three ordered boundaries stood for each."}, {"for": ["TiN"], "about": "DFT at 0 K in the DFT code, on the lowest form that a search with potentials found, but for any that was set aside. r²SCAN relaxed it, and PBEsol and RPBE are single points, scaled to their own bulk volumes. The boundary has the crystal's own composition. The parted faces keep the boundary's repeat, or a small multiple of it, with no larger reconstruction, and may keep part of the boundary. A larger repeat or a further search may find a weaker cut. Our energies of conducting compounds' boundaries have no lab check, as we found no usable measurement."}], "members": [{"member": "MgO", "note": "On average its cut runs about 2 Å to one side of the boundary's plane, so one face may keep most or all of the boundary.", "r²SCAN": 2.466, "HSE06": 2.409, "PBEsol": 2.316}, {"member": "TiN", "r²SCAN": 2.447, "PBEsol": 2.53, "RPBE": 2.111}], "agreement": {"margin": 0.02, "all methods": {"on_each_member's_sign": {"agree": 2, "disagree": 0}, "on_each_pair's_order": {"agree": 0, "disagree": 0, "too_close_to_tell": 1}}, "PBEsol against r²SCAN": {"on_each_member's_sign": {"agree": 2, "disagree": 0}, "on_each_pair's_order": {"agree": 0, "disagree": 0, "too_close_to_tell": 1}, "mean_difference": -0.0335, "mean_absolute_difference_as_percent_of_the_mean_size": 4.7, "mean_absolute_difference_in_changes_between_members_as_percent_of_their_mean_size": null}}}, {"quantity": "the work of separation, in J/m²", "methods_and_checks": [{"for": ["MgO"], "about": "DFT at 0 K in the DFT code, on the lowest form that a search with potentials found, but for any that was set aside. r²SCAN relaxed it, and HSE06 and PBEsol are single points, scaled to their own bulk volumes. The boundary has the crystal's own composition. The parted faces keep the boundary's repeat, or a small multiple of it, with no larger reconstruction, and may keep part of the boundary. A larger repeat or a further search may find a weaker cut. Too few measurements could be compared to pass or fail our energies of oxides' boundaries. The mean error of r²SCAN was 0.83 J/m² for 2 loosely measured polycrystals, MgO and Al₂O₃ (45% of their size). Two or three ordered boundaries stood for each."}, {"for": ["TiN"], "about": "DFT at 0 K in the DFT code, on the lowest form that a search with potentials found, but for any that was set aside. r²SCAN relaxed it, and PBEsol and RPBE are single points, scaled to their own bulk volumes. The boundary has the crystal's own composition. The parted faces keep the boundary's repeat, or a small multiple of it, with no larger reconstruction, and may keep part of the boundary. A larger repeat or a further search may find a weaker cut. Our energies of conducting compounds' boundaries have no lab check, as we found no usable measurement."}], "members": [{"member": "MgO", "note": "On average its cut runs about 2 Å to one side of the boundary's plane, so one face may keep most or all of the boundary.", "r²SCAN": 2.35, "HSE06": 2.12, "PBEsol": 2.2}, {"member": "TiN", "r²SCAN": 3.47, "PBEsol": 3.69, "RPBE": 2.58}], "agreement": {"margin": 0.04, "all methods": {"on_each_member's_sign": {"agree": 2, "disagree": 0}, "on_each_pair's_order": {"agree": 1, "disagree": 0}}, "PBEsol against r²SCAN": {"on_each_member's_sign": {"agree": 2, "disagree": 0}, "on_each_pair's_order": {"agree": 1, "disagree": 0}, "mean_difference": 0.035, "mean_absolute_difference_as_percent_of_the_mean_size": 6.4, "mean_absolute_difference_in_changes_between_members_as_percent_of_their_mean_size": 33.0}}}, {"quantity": "the excess volume, in Å³/Å²", "methods_and_checks": [{"for": ["MgO"], "about": "DFT at 0 K in the DFT code, on the lowest form that a search with potentials found, but for any that was set aside. r²SCAN relaxed it, and HSE06 and PBEsol are single points, scaled to their own bulk volumes. The boundary has the crystal's own composition. The parted faces keep the boundary's repeat, or a small multiple of it, with no larger reconstruction, and may keep part of the boundary. A larger repeat or a further search may find a weaker cut. Too few measurements could be compared to pass or fail our energies of oxides' boundaries. The mean error of r²SCAN was 0.83 J/m² for 2 loosely measured polycrystals, MgO and Al₂O₃ (45% of their size). Two or three ordered boundaries stood for each."}, {"for": ["TiN"], "about": "DFT at 0 K in the DFT code, on the lowest form that a search with potentials found, but for any that was set aside. r²SCAN relaxed it, and PBEsol and RPBE are single points, scaled to their own bulk volumes. The boundary has the crystal's own composition. The parted faces keep the boundary's repeat, or a small multiple of it, with no larger reconstruction, and may keep part of the boundary. A larger repeat or a further search may find a weaker cut. Our energies of conducting compounds' boundaries have no lab check, as we found no usable measurement."}], "members": [{"member": "MgO", "note": "On average its cut runs about 2 Å to one side of the boundary's plane, so one face may keep most or all of the boundary.", "r²SCAN": 0.55}, {"member": "TiN", "r²SCAN": 0.51}]}]}